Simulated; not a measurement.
{"formula": "C12H11N3O4", "space_group": "P2_1", "property": "spin–orbit splittings at the band edges", "method": {"name": "r²SCAN with spin–orbit coupling", "program": "dft", "known_error": "In our tests on 11 semiconductors with no atom heavier than tellurium, r²SCAN's split-off energies were typically 5% under the measured ones (in Carrier and Wei, arXiv:cond-mat/0403409), while its gaps are usually too narrow, and its spin splittings have had only one test against measurement (Sakano et al., arXiv:1205.3005)."}, "notes": ["The bands, and so the gap, were made self-consistent with spin–orbit coupling, with no atom moved.", "Coordinates of k are in the reciprocal axes of the conventional cell."], "caution": "The crystal's structure or ground state is in some doubt; see the notes after the results.", "values": {"r²SCAN_gap_without_the_coupling_eV": 1.92, "r²SCAN_gap_with_the_coupling_eV": 1.92, "valence_top_at": "zone-boundary point k = (0.5, 0, −0.5)", "conduction_bottom_at": "zone-boundary point k = (0.5, 0, 0)", "valence_spin_splitting_meV": 0, "valence_spin_splitting_coefficient_α_eV_Å": "under 0.05", "conduction_spin_splitting_meV": 0, "conduction_spin_splitting_coefficient_α_eV_Å": "under 0.05"}, "structure": {"cell": {"a": 7.603, "b": 6.789, "c": 11.013, "beta": 99.39}, "sites": [["C", "2a", 0.0579, 0, 0.2546], ["C", "2a", 0.0943, 0.8766, 0.3562], ["C", "2a", 0.0957, 0.9481, 0.1395], ["C", "2a", 0.1724, 0.6958, 0.3419], ["C", "2a", 0.1745, 0.7667, 0.1271], ["C", "2a", 0.2145, 0.6402, 0.2278], ["C", "2a", 0.2876, 0.1626, 0.7007], ["C", "2a", 0.3046, 0.445, 0.2144], ["C", "2a", 0.3311, 0.2647, 0.809], ["C", "2a", 0.3312, 0.2382, 0.5906], ["C", "2a", 0.4215, 0.4466, 0.8098], ["C", "2a", 0.4234, 0.4115, 0.5953], ["H", "2a", 0.0582, 0.92, 0.4433], ["H", "2a", 0.0641, 0.0478, 0.0624], ["H", "2a", 0.1991, 0.5949, 0.4187], ["H", "2a", 0.2059, 0.723, 0.0386], ["H", "2a", 0.2171, 0.024, 0.7005], ["H", "2a", 0.2944, 0.2116, 0.8941], ["H", "2a", 0.2919, 0.166, 0.503], ["H", "2a", 0.4223, 0.5159, 0.9887], ["H", "2a", 0.4642, 0.4775, 0.5149], ["H", "2a", 0.4595, 0.1439, 0.2978], ["H", "2a", 0.4644, 0.1861, 0.0963], ["O", "2a", 0.0646, 0.7296, 0.6292], ["O", "2a", 0.0683, 0.7933, 0.8222], ["O", "2a", 0.3333, 0.3972, 0.1089], ["O", "2a", 0.3454, 0.3427, 0.3103], ["N", "2a", 0.0303, 0.6873, 0.7314], ["N", "2a", 0.4646, 0.5582, 0.9092], ["N", "2a", 0.4676, 0.5105, 0.7022]], "relaxed_in": "r²SCAN+rVV10", "starting_structure": "a measured one from the Crystallography Open Database"}, "ground_state": {"method": "r²SCAN+rVV10", "program": "dft", "energy_above_hull_meV_per_atom": 291, "magnetic_order": "none"}, "notes_on_the_results": {"notes": ["Without the coupling, neither edge is a threefold level that lies clear of the other bands, so no split-off energy is given.", "Spins at the valence edge: the band's two branches lie within 1 meV of each other. Near the zone-boundary point k = (0.5, 0, −0.5) they have no splitting that is linear in k, or one with a coefficient under 0.05 eV Å.", "Spins at the conduction edge: the band's two branches lie within 1 meV of each other. Near the zone-boundary point k = (0.5, 0, 0) they have no splitting that is linear in k, or one with a coefficient under 0.05 eV Å.", "The remaining notes are on the crystal's structure and ground state.", "In our tests on crystals of molecules, so narrow a gap in r²SCAN+rVV10 was typically 25 to 40% narrower than HSE06's, which may itself be too narrow."]}, "run_times": {"this_property": ["r²SCAN single point, 2 runs (60 atoms): 11 s (18 k-points) and 21 s (72 k-points) on 16 vCPUs.", "r²SCAN single point with band energies, 2 runs (60 atoms, 18 k-points): 21 s (bands at 21 k-points) and 30 s (bands at 56 k-points) on 16 vCPUs.", "r²SCAN+SOC single point with band energies (60 atoms, 18 k-points, with a search for the band edges over many further k-points): 2.2 min on 16 vCPUs (AMD EPYC).", "Together these used 57 vCPU-minutes."]}}